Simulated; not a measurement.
{"formula": "Zr2FeNiIr2Al2", "space_group": "P-4m2", "property": "surface energy and work function", "of": {"face": "(1 0 0)", "terminations": ["ZrFeIrAl, with ZrNiIrAl at 2.21 Å beneath it as cut", "ZrNiIrAl, with ZrFeIrAl at 2.21 Å beneath it as cut"]}, "method": {"name": "r²SCAN on a slab", "program": "dft", "known_error": "In our r²SCAN tests on four faces of Fe and Ni, work functions were 0.25 to 1.0 eV too low, and Fe's mean surface energy matched measurement; other magnets' are untested."}, "notes": ["The slab was started in the crystal's magnetic order, and no other was tried at the face.", "The surface stress is rough: in our test on one face of a metal, it went from 0.8 to 1.9 N/m with the mesh and the thickness.", "The moments are sizes, for each element's outermost atoms, however deep those lie. Each is within a sphere whose radius is about 0.4 of its atom's shortest bond, so a change in that bond at the face changes the value by that alone.", "The slab's two sides differ, so its energy and stress are their means, and any pair of numbers is in the order of the terminations.", "The slab is bare and stoichiometric. A learned potential (PET-OMat) chose its cut and starting positions, from which r²SCAN relaxed it, with its middle held. A reconstruction may have been missed, and no other thickness was tried.", "The values leave out spin–orbit coupling.", "The remaining notes are on the crystal's structure and ground state.", "r²SCAN puts the magnetic metals Cr, Fe and Co too low in energy beside many of their compounds, so one that has been made can seem unstable, most of all where that element is among its competing phases.", "r²SCAN can give a metal moments that are too large, or that the real one lacks, and can choose the wrong order."], "values": {"mean_surface_energy_J_per_m2": 1.9, "work_function_eV": [4.21, 4.19], "mean_tensile_surface_stress_averaged_over_directions_N_per_m": 3.3, "outer_atoms_move_out_from_slab_middle_A": [{"Ir": -0.15, "Al": -0.02, "Fe": -0.05, "Zr": 0.13}, {"Ni": -0.2, "Zr": 0.07, "Ir": -0.12, "Al": -0.04}], "moment_within_spheres_of_topmost_atoms_μB": [{"Fe": 2.74}, {"Fe": 1.76}], "their_moment_within_spheres_in_the_crystal_μB": [{"Fe": 1.86}, {"Fe": 1.86}]}, "structure": {"cell": {"a": 4.424, "c": 6.171}, "sites": [["Zr", "2g", 0, 0.5, 0.25], ["Fe", "1a", 0, 0, 0], ["Ni", "1c", 0.5, 0.5, 0.5], ["Ir", "1b", 0.5, 0.5, 0], ["Ir", "1d", 0, 0, 0.5], ["Al", "2g", 0, 0.5, 0.7536]], "relaxed_in": "r²SCAN", "starting_structure": "a calculated one from the Open Quantum Materials Database", "slab": {"atoms": 48, "thickness_A": 13.3, "surface_cell": {"a": 7.59, "b": 7.59, "gamma": 108.7}}}, "ground_state": {"method": "r²SCAN", "program": "dft", "energy_above_hull_meV_per_atom": 67, "magnetic_order": "antiferromagnetic"}, "notes_on_the_results": {"notes": ["The cut breaks 14.7 Zr–Al (3.13 Å), 7.3 Fe–Ir (3.13 Å), 7.3 Ir–Al (2.68 to 2.71 Å), 7.3 Ni–Ir (3.13 Å), 7.3 Zr–Ir (2.70 Å), 3.7 Fe–Al (2.68 Å), 3.7 Ni–Al (2.71 Å), 3.7 Zr–Fe (2.70 Å) and 3.7 Zr–Ni (2.70 Å) bonds per nm², for the two new faces together."]}, "run_times": {"this_property": ["The learned potential PET-OMat, first guess at the structure, which DFT may not use (16 atoms): 12 s on 4 vCPUs (AMD EPYC).", "The learned potential PET-OMat, screening and relaxations of candidate slabs, 4 runs (at most 96 atoms): from 26 s (1 face) to 3.4 min (12 faces) on 16 vCPUs (AMD EPYC), summing to 5.2 min.", "r²SCAN relaxation in a fixed cell, 5 runs (spin-polarised, cell with vacuum): from 75 s (32 atoms, 36 k-points, 5 steps) to 7.5 min (48 atoms, 25 k-points, 8 steps) on 16 vCPUs, summing to 20 min.", "r²SCAN single point, 8 runs (spin-polarised): from 74 s (16 atoms, 891 k-points) to 10 min (16 atoms, 1,064 k-points) on 16 vCPUs, summing to 39 min.", "Together these used 17 vCPU-hours.", "These runs were for 5 cuts of its faces together."]}}